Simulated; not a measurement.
{"formula": "KBe2PH2", "space_group": "Cmcm", "property": "orbital make-up of the electronic states", "method": {"name": "r²SCAN, with Löwdin's projections of the states", "program": "our DFT code", "known_error": "In our tests on 61 crystals, our DFT code and VASP agreed within 0.05 eV on a centre and 1 point on a share nine times in ten, but another choice of orbitals often changes a share by 10 to 60% of itself, and typically moves a centre by 0.1 eV, or by 0.3 for an early metal's d and 0.7 for a metal's p."}, "notes": ["Our DFT code projects the states on free atoms' orbitals, made orthogonal by Löwdin's method, and our own script averages over energy, so counts and shares are approximate.", "A shell's centre is the mean energy of the middle 80% of its filled states, over all its element's atoms, and its marks are the means around their 10% and 90% points. Its count includes its share of the bonds, so a formally empty shell has one too.", "Energies are from the valence-band top, and states are counted down to −12 eV, or −17 for K 3p and P 3p. A shell may have gaps between its marks, so its centre is a mean and needn't be a level. Weight in a distant band can pull a mark far out, and the centre too.", "The shares of the highest filled and the lowest empty state are means over any states that are degenerate with them. Those within 0.3 eV can differ, since a flatter band nearby can outweigh that state.", "The remaining notes are on the crystal's structure and ground state.", "The gap in r²SCAN is typically 20 to 30% too narrow, by our tests."], "caution": "Some of these results are doubtful; see the notes after them.", "values": {"filled_shells": {"K 3p": {"electrons_per_atom": 6.0, "centre_eV": -13.84, "lower_mark_eV": -13.9, "upper_mark_eV": -13.8}, "P 3p": {"electrons_per_atom": 4.0, "centre_eV": -1.5, "lower_mark_eV": -4.0, "upper_mark_eV": -0.5}, "H 1s": {"electrons_per_atom": 1.0, "centre_eV": -4.69, "lower_mark_eV": -6.6, "upper_mark_eV": -1.4}}, "shares_within_0.3_eV_of_the_valence_band_top_percent": {"P 3p": 71, "H 1s": 15, "the rest": 14}, "shares_within_0.3_eV_of_the_conduction_band_bottom_percent": {"H 1s": 16, "P 3p": 2, "the rest": 82}, "shares_of_the_highest_filled_state_percent": {"P 3p": 71, "H 1s": 16, "the rest": 13}, "shares_of_the_lowest_empty_state_percent": {"H 1s": 18, "the rest": 82}}, "structure": {"cell": {"a": 6.917, "b": 11.982, "c": 4.342}, "sites": [["K", "4c", 0, 0.1767, 0.25], ["Be", "8e", 0.3349, 0, 0], ["P", "4c", 0, 0.6238, 0.25], ["H", "8g", 0.2057, 0.9532, 0.25]], "relaxed_in": "r²SCAN", "starting_structure": "a calculated one from the Alexandria database"}, "ground_state": {"method": "r²SCAN", "program": "our DFT code", "energy_above_hull_meV_per_atom": 0, "magnetic_order": "none"}, "notes_on_the_results": {"notes": ["The highest energy at which K 3p holds most of the states is −13.76 eV, and the next band begins 2.65 eV above that.", "The rest of the states lies in shells that aren't named, such as most elements' outer s, or in no orbital, as between the atoms. At the conduction-band bottom it is so large that the named shells are a poor description. Most metals' empty p shells aren't projected on, so their neighbours' counts and shares take in part of that weight."]}, "run_times": {"this_property": ["Our DFT code, r²SCAN single point with density of states (12 atoms, 150 k-points, 1,300-point k-mesh for the density of states): 5 s on 16 vCPUs (AMD EPYC)."]}}